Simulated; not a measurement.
{"formula": "LiYb2F7", "space_group": "Cmm2", "property": "band gap and magnetic moments under pressure", "method": {"name": "r²SCAN, from cells of slightly less and more volume with the shape and atoms relaxed, at 0 K", "program": "dft", "known_error": "In our tests of r²SCAN on nine mostly stiff crystals without moments, the gap's dE/d ln V was on average 1.0 eV from the measured one and its dE/dP 7 meV per GPa, though a soft crystal's error per GPa can be many times that, and those tests say nothing of a magnet's slopes."}, "notes": ["The slopes leave out spin–orbit coupling, which can change them.", "The remaining notes are on the crystal's structure and ground state.", "r²SCAN binds trivalent Yb too weakly, by about 0.6 eV for each Yb atom beyond its usual error, and divalent YbCl₂ by 0.4, in our tests against measurement. It also puts Yb's filled 4f levels too high, which narrows the gap of a compound of divalent Yb or closes it.", "Beside the open 4f shell of trivalent Ce, Eu or Yb, the gap in r²SCAN usually opens at the 4f levels, and was 4 to 8 times too narrow in our tests on five oxides.", "With spin–orbit coupling a gap in r²SCAN is usually too narrow, so it needn't be nearer the real one than the gap without.", "r²SCAN can choose the wrong magnetic order, or give one to a crystal that really has none."], "caution": "Some of these results are doubtful; see the notes after them.", "structure": {"cell": {"a": 6.866, "b": 10.896, "c": 4.281}, "sites": [["Li", "2a", 0, 0, 0], ["Yb", "4e", 0, 0.3068, 0.0047], ["F", "2b", 0, 0.5, 0.0429], ["F", "4e", 0, 0.2976, 0.5052], ["F", "8f", 0.1858, 0.139, 0.9993]], "relaxed_in": "r²SCAN", "starting_structure": "a guess, made by putting other elements into another crystal's structure, and relaxing or resizing it with learned potentials"}, "values": {"gap_slope_with_pressure_meV_per_GPa": null, "gap_slope_with_log_volume_eV": null, "least_direct_gap_slope_with_log_volume_eV": null, "log_moment_slope_with_log_volume": null, "hydrostatic_bulk_modulus_GPa": null}, "ground_state": {"method": "r²SCAN", "program": "dft", "energy_above_hull_meV_per_atom": 70, "band_gap_eV": 1.01, "band_gap_with_spin_orbit_eV": 0.83, "magnetic_order": "antiferromagnetic"}, "notes_on_the_results": {"notes": ["The atoms move on by up to 0.15 Å once they are relaxed more tightly, even with no strain, so the numbers that follow may be far off, and don't count as results. With 2% less and more volume (steps of 0.02 in ln V), and the shape and atoms relaxed, in the same magnetic order, the pressure changes by +1.53 and −1.41 GPa, which is a bulk modulus of 73.6 GPa. Each 1% of volume changes a by 0.29%, b by 0.38% and c by 0.33%. The r²SCAN gap changes by −2 meV when squeezed and by +2 meV when stretched, so dE/d ln V is 0.12 eV and dE/dP is −1.6 meV per GPa. The least direct gap changes by +2 meV when squeezed and by −3 meV when stretched, so its dE/d ln V is −0.12 eV and its dE/dP is 1.6 meV per GPa. The integral of the spin density's size, which is 0.21 μB per atom, changes by +0.01% when squeezed and by −0.01% when stretched, so d ln m/d ln V is −0.01.", "Its elastic constants didn't settle whether the structure is mechanically stable, and these results are for it with its symmetry kept."]}, "run_times": {"this_property": ["r²SCAN relaxation in a fixed cell, 7 runs (20 atoms, 120 k-points, spin-polarised): from 2.9 min (1 step) to 19 min (8 steps) on 16 vCPUs (Intel Xeon), summing to 81 min.", "r²SCAN single point with band energies, 3 runs (20 atoms, 120 k-points, bands at 47 k-points, spin-polarised): 40 to 48 s each on 16 vCPUs (Intel Xeon), summing to 2.2 min.", "Together these used 22 vCPU-hours."]}}